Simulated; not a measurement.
{"series": "Crystals in P6_3/mmc with 2 Cu, 2 Si and 2 X in the primitive cell: Hall coefficients", "what_changes": "the element X, and at times its site or the structure's type", "about": "These values are gathered from the members' own records, and the series may have further members that aren't given here. A pair of members is compared in the methods that have both. The methods disagree on it if two put it in opposite orders, each by more than any stated margin, and it's otherwise too close to tell if one is within that margin. Signs are counted likewise. A percentage is null where the mean size is within the margin. Agreement between methods doesn't show that they're right.", "quantities": [{"quantity": "the mean weak-field Hall coefficient at 295 K, for equal mean free paths, in 1e-10 m³/C", "methods_and_checks": ["Plane-wave PAW DFT, on perfect crystals at zero pressure, some of which may really be disordered, or stable only at another pressure or temperature. The main method is r²SCAN. Every method takes the main one's 0 K lattice. The transport is semiclassical, and the scattering isn't calculated: all states are assumed to have equal paths. The mean is a third of the Hall tensor's trace, and is negative for electrons. Our Hall coefficients missed their lab check, which was fixed beforehand for equal paths. In 15 nonmagnetic compounds at room temperature, two of them silicides and none an aluminide, the main method's differed from the measured ones by a median 59%, with one sign wrong, and 5 of 14 elements' signs were wrong too. For equal times the compounds' differed by 57%, with no sign wrong. With the phonons' own scattering they differed by 39%, with no sign wrong, in the 14 that gave a value. Most of the measurements are of films or were read off figures, and three doubtful ones were left out. Other studies of three of our worst misses, which we looked for only afterwards, differ from those used by up to tenfold and lie nearer to ours, so these figures may overstate our errors up to twofold."], "members": [{"member": "YCuSi (P6_3/mmc)", "note": "The mean Hall coefficient's sign depends on the scattering: r²SCAN's for equal paths is the opposite of that for equal times, and so may be wrong.", "r²SCAN": -6.1, "PBEsol": -3.17, "LAK": -6.38, "HSE06": -6.53, "r²SCAN with spin–orbit coupling": -6.29}, {"member": "LaCuSi (P6_3/mmc)", "note": "The mean Hall coefficient's sign depends on the scattering: r²SCAN's for equal paths is the opposite of that for equal times, and so may be wrong. In r²SCAN its ρλ differs 2.3-fold between directions, so a polycrystal's Hall coefficient can lie far from this mean.", "r²SCAN": -10.7, "PBEsol": -8.13, "LAK": -12.2, "HSE06": -14.3, "r²SCAN with spin–orbit coupling": -11.5}, {"member": "LuCuSi (P6_3/mmc)", "note": "The mean Hall coefficient's sign depends on the scattering: r²SCAN's for equal paths is the opposite of that for equal times, and so may be wrong. In r²SCAN its bands' parts of the mean Hall coefficient for equal paths nearly cancel, so unequal scattering could change even its sign.", "r²SCAN": -2.73, "PBEsol": -1.97, "LAK": -2.61, "HSE06": -1.65, "r²SCAN with spin–orbit coupling": -2.63}], "agreement": {"margin": 0.05, "all methods": {"on_each_member's_sign": {"agree": 3, "disagree": 0}, "on_each_pair's_order": {"agree": 3, "disagree": 0}}, "PBEsol against r²SCAN": {"on_each_member's_sign": {"agree": 3, "disagree": 0}, "on_each_pair's_order": {"agree": 3, "disagree": 0}, "mean_difference": 2.09, "mean_absolute_difference_as_percent_of_the_mean_size": 32.1, "mean_absolute_difference_in_changes_between_members_as_percent_of_their_mean_size": 27.2}, "LAK against r²SCAN": {"on_each_member's_sign": {"agree": 3, "disagree": 0}, "on_each_pair's_order": {"agree": 3, "disagree": 0}, "mean_difference": -0.553, "mean_absolute_difference_as_percent_of_the_mean_size": 9.7, "mean_absolute_difference_in_changes_between_members_as_percent_of_their_mean_size": 20.3}, "HSE06 against r²SCAN": {"on_each_member's_sign": {"agree": 3, "disagree": 0}, "on_each_pair's_order": {"agree": 3, "disagree": 0}, "mean_difference": -0.983, "mean_absolute_difference_as_percent_of_the_mean_size": 26.2, "mean_absolute_difference_in_changes_between_members_as_percent_of_their_mean_size": 58.7}, "r²SCAN with spin–orbit coupling against r²SCAN": {"on_each_member's_sign": {"agree": 3, "disagree": 0}, "on_each_pair's_order": {"agree": 3, "disagree": 0}, "mean_difference": -0.297, "mean_absolute_difference_as_percent_of_the_mean_size": 5.6, "mean_absolute_difference_in_changes_between_members_as_percent_of_their_mean_size": 11.3}}}, {"quantity": "the mean weak-field Hall coefficient at 295 K, for equal relaxation times, in 1e-10 m³/C", "methods_and_checks": ["Plane-wave PAW DFT, on perfect crystals at zero pressure, some of which may really be disordered, or stable only at another pressure or temperature. The main method is r²SCAN. Every method takes the main one's 0 K lattice. The transport is semiclassical, and the scattering isn't calculated: all states are assumed to have equal times. The mean is a third of the Hall tensor's trace, and is negative for electrons. Our Hall coefficients missed their lab check, which was fixed beforehand for equal paths. In 15 nonmagnetic compounds at room temperature, two of them silicides and none an aluminide, the main method's differed from the measured ones by a median 59%, with one sign wrong, and 5 of 14 elements' signs were wrong too. For equal times the compounds' differed by 57%, with no sign wrong. With the phonons' own scattering they differed by 39%, with no sign wrong, in the 14 that gave a value. Most of the measurements are of films or were read off figures, and three doubtful ones were left out. Other studies of three of our worst misses, which we looked for only afterwards, differ from those used by up to tenfold and lie nearer to ours, so these figures may overstate our errors up to twofold."], "members": [{"member": "YCuSi (P6_3/mmc)", "note": "The mean Hall coefficient's sign depends on the scattering: r²SCAN's for equal paths is the opposite of that for equal times, and so may be wrong.", "r²SCAN": 13.7, "PBEsol": 9.56, "LAK": 16.0, "HSE06": 21.0, "r²SCAN with spin–orbit coupling": 13.6}, {"member": "LaCuSi (P6_3/mmc)", "note": "The mean Hall coefficient's sign depends on the scattering: r²SCAN's for equal paths is the opposite of that for equal times, and so may be wrong. In r²SCAN its ρλ differs 2.3-fold between directions, so a polycrystal's Hall coefficient can lie far from this mean.", "r²SCAN": 12.7, "PBEsol": 8.64, "LAK": 13.4, "HSE06": 15.4, "r²SCAN with spin–orbit coupling": 12.2}, {"member": "LuCuSi (P6_3/mmc)", "note": "The mean Hall coefficient's sign depends on the scattering: r²SCAN's for equal paths is the opposite of that for equal times, and so may be wrong. In r²SCAN its bands' parts of the mean Hall coefficient for equal paths nearly cancel, so unequal scattering could change even its sign.", "r²SCAN": 10.9, "PBEsol": 7.37, "LAK": 13.4, "HSE06": 16.7, "r²SCAN with spin–orbit coupling": 11.3}], "agreement": {"margin": 0.05, "all methods": {"on_each_member's_sign": {"agree": 3, "disagree": 0}, "on_each_pair's_order": {"agree": 2, "disagree": 1}}, "PBEsol against r²SCAN": {"on_each_member's_sign": {"agree": 3, "disagree": 0}, "on_each_pair's_order": {"agree": 3, "disagree": 0}, "mean_difference": -3.91, "mean_absolute_difference_as_percent_of_the_mean_size": 31.4, "mean_absolute_difference_in_changes_between_members_as_percent_of_their_mean_size": 21.8}, "LAK against r²SCAN": {"on_each_member's_sign": {"agree": 3, "disagree": 0}, "on_each_pair's_order": {"agree": 2, "disagree": 0, "too_close_to_tell": 1}, "mean_difference": 1.83, "mean_absolute_difference_as_percent_of_the_mean_size": 14.7, "mean_absolute_difference_in_changes_between_members_as_percent_of_their_mean_size": 64.3}, "HSE06 against r²SCAN": {"on_each_member's_sign": {"agree": 3, "disagree": 0}, "on_each_pair's_order": {"agree": 2, "disagree": 1}, "mean_difference": 5.27, "mean_absolute_difference_as_percent_of_the_mean_size": 42.4, "mean_absolute_difference_in_changes_between_members_as_percent_of_their_mean_size": 164.3}, "r²SCAN with spin–orbit coupling against r²SCAN": {"on_each_member's_sign": {"agree": 3, "disagree": 0}, "on_each_pair's_order": {"agree": 3, "disagree": 0}, "mean_difference": -0.0667, "mean_absolute_difference_as_percent_of_the_mean_size": 2.7, "mean_absolute_difference_in_changes_between_members_as_percent_of_their_mean_size": 32.1}}}, {"quantity": "the transverse magnetoresistance at 295 K, in 10 T and for a path of 10 nm, in %", "methods_and_checks": ["Plane-wave PAW DFT, on perfect crystals at zero pressure, some of which may really be disordered, or stable only at another pressure or temperature. The main method is r²SCAN. Every method takes the main one's 0 K lattice. The transport is semiclassical, and the scattering isn't calculated: all states are assumed to have equal paths. It's a mean over three axes at right angles, and has no lab check."], "members": [{"member": "YCuSi (P6_3/mmc)", "r²SCAN": 2.0, "PBEsol": 1.9, "LAK": 2.0, "HSE06": 1.8, "r²SCAN with spin–orbit coupling": 3.4}, {"member": "LaCuSi (P6_3/mmc)", "note": "In LAK the program warned that the magnetoresistance hadn't converged for some directions of the field.", "r²SCAN": 2.0, "PBEsol": 2.3, "LAK": 2.0, "HSE06": 1.8, "r²SCAN with spin–orbit coupling": 2.6}, {"member": "LuCuSi (P6_3/mmc)", "r²SCAN": 2.2, "PBEsol": 2.2, "LAK": 1.8, "HSE06": 1.8, "r²SCAN with spin–orbit coupling": 3.0}], "agreement": {"margin": 0.01, "all methods": {"on_each_member's_sign": {"agree": 3, "disagree": 0}, "on_each_pair's_order": {"agree": 0, "disagree": 3}}, "PBEsol against r²SCAN": {"on_each_member's_sign": {"agree": 3, "disagree": 0}, "on_each_pair's_order": {"agree": 1, "disagree": 1, "too_close_to_tell": 1}, "mean_difference": 0.0667, "mean_absolute_difference_as_percent_of_the_mean_size": 6.5, "mean_absolute_difference_in_changes_between_members_as_percent_of_their_mean_size": 200.0}, "LAK against r²SCAN": {"on_each_member's_sign": {"agree": 3, "disagree": 0}, "on_each_pair's_order": {"agree": 0, "disagree": 2, "too_close_to_tell": 1}, "mean_difference": -0.133, "mean_absolute_difference_as_percent_of_the_mean_size": 6.5, "mean_absolute_difference_in_changes_between_members_as_percent_of_their_mean_size": 200.0}, "HSE06 against r²SCAN": {"on_each_member's_sign": {"agree": 3, "disagree": 0}, "on_each_pair's_order": {"agree": 0, "disagree": 0, "too_close_to_tell": 3}, "mean_difference": -0.267, "mean_absolute_difference_as_percent_of_the_mean_size": 12.9, "mean_absolute_difference_in_changes_between_members_as_percent_of_their_mean_size": 100.0}, "r²SCAN with spin–orbit coupling against r²SCAN": {"on_each_member's_sign": {"agree": 3, "disagree": 0}, "on_each_pair's_order": {"agree": 1, "disagree": 1, "too_close_to_tell": 1}, "mean_difference": 0.933, "mean_absolute_difference_as_percent_of_the_mean_size": 45.2, "mean_absolute_difference_in_changes_between_members_as_percent_of_their_mean_size": 400.0}}}]}